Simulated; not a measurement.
{"formula": "GdBi2O4F", "space_group": "P4/mmm", "property": "relaxed structure and formation energy", "method": {"name": "r²SCAN", "program": "dft", "known_error": "On oxides and halides in our tests, it missed measured formation enthalpies by 0.07 eV per atom and volumes by 1% on average. Its competing phases and elements may have used any of our builds. Put on one zero, their energies agreed within 0.13 meV per atom in nine of ten, but about one magnetic run in fifty ended in another state."}, "notes": ["A learned potential took the relaxation's first steps, and DFT finished it. No distortion of lower symmetry was looked for, except any that an order of spins or orbitals brings, so the crystal may be unstable against one.", "The values with spin–orbit coupling rest on a further run, with no atom moved and the spins started along c. All the others leave it out. In our tests on four compounds of Pb, formation energies lay 0.12 eV per atom below measured enthalpies on average without the coupling, and 0.03 below with it.", "The hull is built from a list of measured and predicted phases of these elements, in the same method. Most of those were relaxed by a learned potential and then loosely by DFT, which in a few left the potential's cell as it was.", "Without spin–orbit coupling, which lowers free atoms of Tl, Pb, Bi and Po, the cohesive energy is too high.", "Our list of phases has no other structure of this formula, so none was compared.", "Its gap is called direct or indirect in the zone of the magnetic cell, which is twice as large as the crystal's primitive cell and folds its bands.", "The gap in r²SCAN is typically 20 to 30% too narrow, by our tests.", "With spin–orbit coupling a gap in r²SCAN is usually too narrow, so it needn't be nearer the real one than the gap without.", "r²SCAN can choose the wrong magnetic order, or give one to a crystal that really has none."], "structure": {"cell": {"a": 3.827, "c": 8.59}, "sites": [["Gd", "1a", 0, 0, 0], ["Bi", "2h", 0.5, 0.5, 0.2962], ["O", "4i", 0, 0.5, 0.1662], ["F", "1b", 0, 0, 0.5]], "relaxed_in": "r²SCAN", "before_relaxation": {"source": "a calculated one from the Open Quantum Materials Database", "space_group": "P4/mmm", "cell": {"a": 3.818, "c": 8.482}, "sites": [["Gd", "1a", 0, 0, 0], ["Bi", "2h", 0.5, 0.5, 0.3], ["O", "4i", 0, 0.5, 0.1662], ["F", "1b", 0, 0, 0.5]]}}, "values": {"formation_energy_eV_per_atom": -2.303, "energy_above_hull_meV_per_atom": 40, "cohesive_energy_eV_per_atom": 4.91, "band_gap_eV": 1.49, "gap_is_direct": true, "least_direct_gap_eV": 1.49, "density_g_per_cm3": 8.69, "volume_Å3_per_atom": 15.73, "magnetic_order": "antiferromagnetic", "kind_of_order_is_decided_in_this_method": true, "net_moment_μB_per_formula_unit": 0.0, "formation_energy_with_spin_orbit_eV_per_atom": -2.194, "band_gap_with_spin_orbit_eV": 1.38, "dimensions_of_bonding": 3, "is_polar": false, "nearest_neighbours_Å": {"Bi–O": 2.22, "Gd–O": 2.39, "Bi–F": 3.22}, "neighbours": {"Gd": "8 O at 2.39 Å [GdO₈ cube]", "Bi": "4 O at 2.22 Å and 4 F at 3.22 Å", "O": "2 Bi at 2.22 Å and 2 Gd at 2.39 Å", "F": "8 Bi at 3.22 Å"}, "shortest_distances_of_other_pairs_Å": {"Bi–Bi": 3.5, "Gd–Bi": 3.71, "Gd–Gd": 3.83}, "lowest_mixture_of_other_formulas": [{"formula": "Bi2O3", "space_group": "P2_1/c", "share_of_atoms": 0.625, "formation_energy_eV_per_atom": -1.284, "structure_is_from": "the Materials Project"}, {"formula": "GdOF", "space_group": "R-3m", "share_of_atoms": 0.375, "formation_energy_eV_per_atom": -4.108, "structure_is_from": "the Materials Project"}], "energy_above_that_mixture_meV_per_atom": 40}, "notes_on_the_results": {"notes": ["Through its 8 O, Gd shares edges with 4 Gd and 8 Bi. Through its 4 O and 4 F, Bi shares faces with 5 Bi, edges with 4 Gd and 4 Bi, and corners with 8 Bi.", "The formation energy is relative to ferromagnetic hcp Gd, rhombohedral Bi, O₂ molecules and F₂ molecules."]}, "run_times": {"relaxation_and_ground_state": ["The learned potential PET-OMat, first guess at the structure, which DFT may not use (8 atoms): 10 s on 4 vCPUs (AMD EPYC).", "r²SCAN single point, 9 runs (spin-polarised): from 12 s (8 atoms, 72 k-points) to 25 s (16 atoms, 36 k-points, light settings) on 4 vCPUs (Intel Xeon), summing to 2.4 min.", "r²SCAN relaxation (8 atoms, 72 k-points, spin-polarised, 6 steps): 27 s on 4 vCPUs (Intel Xeon).", "r²SCAN relaxation, 2 runs (spin-polarised, 2 steps): 12 s (8 atoms, 294 k-points) and 14 s (16 atoms, 147 k-points) on 16 vCPUs (Intel Xeon).", "r²SCAN single point with band energies (16 atoms, 147 k-points, bands at 49 k-points, spin-polarised): 15 s on 16 vCPUs (Intel Xeon).", "r²SCAN single point with band energies, 2 runs (16 atoms, spin-polarised): 16 s (32 k-points, bands at 8 k-points) and 43 s (147 k-points, bands at 4 k-points) on 4 vCPUs (Intel Xeon).", "r²SCAN+SOC single point with band energies, 2 runs (16 atoms, 32 k-points): 17 s (bands at 8 k-points) and 19 s (with a search for the band edges over many further k-points) on 16 vCPUs (Intel Xeon).", "Together these used 37 vCPU-minutes."]}}